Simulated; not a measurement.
{"formula": "Cs2CrPu2Se6", "space_group": "C2/m", "property": "plasma frequency and Fermi velocity", "method": {"name": "r²SCAN+rVV10", "program": "The DFT code and BoltzTraP2 26.3.1", "known_error": "In our tests on 28 metals, its plasma frequencies missed the measured ones by 13% in the median and were mostly too high, most of all in the magnets Fe and FeSn, at 1.7 and 2.6 times the measured."}, "notes": ["BoltzTraP2 interpolated the bands from 462 irreducible k-points. The sums over the Fermi surface are at 300 K, without spin–orbit coupling. The plasma frequency is Drude's, unscreened. All electrons are taken to have one mean free path λ, which isn't calculated. Correlations that make electrons heavier are left out.", "In reality an actinide's 5f bands are much changed by spin–orbit coupling and by correlation, which are left out, so these figures are only a rough guide wherever those bands reach the Fermi level.", "These are the figures of the magnetic order that is given, and can change much with that order.", "The remaining notes are on the crystal's structure and ground state.", "A partly filled 5f shell has several states in r²SCAN, and a calculation can end in one that is up to 0.1 eV per atom above the lowest, with another gap and another ranking of the magnetic orders.", "Without a U, r²SCAN+rVV10 can turn an insulating sulfide or selenide with moments into a metal, as r²SCAN did GaV₄S₈ in our tests, though most such metals had no gap in HSE06 either.", "r²SCAN+rVV10 can give a metal moments that are too large, or that the real one lacks, and can choose the wrong order."], "caution": "Some of these results are doubtful; see the notes after them.", "structure": {"cell": {"a": 7.159, "b": 11.895, "c": 8.761, "beta": 105.74}, "sites": [["Cs", "4g", 0, 0.1752, 0], ["Cr", "2c", 0, 0, 0.5], ["Pu", "4h", 0, 0.3331, 0.5], ["Se", "4i", 0.2394, 0, 0.3223], ["Se", "8j", 0.2177, 0.1533, 0.6778]], "relaxed_in": "r²SCAN+rVV10", "starting_structure": "a calculated one from the Alexandria database"}, "values": {"plasma_frequency_eV": 0.43, "rms_fermi_velocity_1e5_m_per_s": 0.58, "resistivity_times_mean_free_path_1e-16_ohm_m2": 223, "lowest_plasma_frequency_eV": 0.06, "highest_plasma_frequency_eV": 0.71, "resistivity_times_mean_free_path_along_best_axis_1e-16_ohm_m2": 89.9, "resistivity_times_mean_free_path_along_worst_axis_1e-16_ohm_m2": null, "spin_polarisation_of_current_percent": 100}, "ground_state": {"method": "r²SCAN+rVV10", "program": "dft", "energy_above_hull_meV_per_atom": 58, "magnetic_order": "ferromagnetic", "kind_of_order_is_decided_in_this_method": false}, "notes_on_the_results": {"notes": ["The plasma frequency is 0.71 eV along a, 0.24 along b and 0.06 normal to the ab plane, with a root mean square of 0.43.", "The resistivity times λ is 89.9 × 10⁻¹⁶ Ω m² along a, 492 along b and 3300 normal to the ab plane, with a harmonic mean of 223. A product of over 999 isn't given as a value, since it is only rough, and the k-mesh's noise can make it far too low.", "The mean plasma frequency is 0.43 eV for the majority spin and 0.00 eV for the minority spin, which add in squares. In these sums the two spins have 0.68 and 0.00 states per eV and atom. With one relaxation time, the current's spin polarisation is 100%, in favour of the majority spin.", "A plasma frequency under 0.2 eV may be mostly the k-mesh's noise.", "The remaining notes are on the crystal's structure and ground state.", "The ground state's moments on plutonium are the spins alone, without the orbital moments that spin–orbit coupling brings. The real moments on plutonium, and their order, may be quite different, or they may vanish.", "The magnetic order is undecided, since the lowest states are too close to rank with confidence.", "The ground state's Fermi level lies less than 0.1 eV above a gap of about 0.4 eV, with 1 electron between them for every 11 atoms. r²SCAN puts the filled 5f levels of plutonium too high and the empty ones too low, which can close a gap, and then makes its magnetic order unreliable."]}, "run_times": {"this_property": ["r²SCAN+rVV10 single point with band energies, 5 runs (11 atoms, 294 k-points, spin-polarised): from 4.4 min (bands at 72 k-points) to 13 min (bands at 185 k-points) on 16 vCPUs (Intel Xeon), summing to 34 min.", "BoltzTraP2, band interpolation and Boltzmann transport, 3 runs (11 atoms, 5 bands): from 2 s (72 irreducible k-points) to 3 s (462 irreducible k-points) on 4 vCPUs, summing to 7 s.", "Together these used 9.0 vCPU-hours."]}}